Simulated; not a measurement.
{"material": "amorphous Ca₀.₉Mg₀.₁O₁ on Ga₂AsSb", "family": "amorphous insulators on silicon, germanium and other cubic channels", "design": {"channel": "Ga2AsSb", "host": "Ca", "guest": "Mg", "share": 0.1, "nitrogen": 0}, "what": "one cell of amorphous Ca₀.₉Mg₀.₁O₁", "formula": "Ca51Mg6O57", "method": "Quenched from the melt with the learned potential PET-MAD, which also gave the vibrations, and relaxed with its cell in r²SCAN (our DFT code). The gap with vibrations is from one snapshot, so its difference from the gap at rest is noisy. A gap is at Γ. It passes over one filled level for every 20 anions, and up to as many empty ones that are spread over fewer than ten atoms. Our DFT code is version 0.2.0, and VASP is version 6.6.1, in our patched build r10. PET-MAD gives forces in two ways, as the gradient of its energy and by a quicker direct prediction, which needn't agree with it. This cell was quenched with the gradient, and the glasses in the method's own check against measurements with the direct forces. The optical permittivity is from r²SCAN in VASP.", "check_against_measurements": {"summary": "This method failed its check, against internal photoemission from one group on 12 channels and photoemission from seven groups on silicon. Between channels, a change in the insulator's conduction edge over the channel's valence edge was 0.68 eV off (root mean square), where 0.5 was allowed and predicting no change gives 0.70. A change of insulator was 0.69 eV off for electrons, against 0.64, and 0.87 for holes, against 0.92. Without silica, both were about twice as far off as predicting no change. Against internal photoemission, the conduction edges of insulators other than silica lay 0.5 eV too low on silicon, on average, and 0.5 eV too high on germanium. Barriers for holes were 0.7 eV too high on average, and Al₂O₃'s and HfO₂'s on silicon 0.9 to 2.3 eV too high. Nine of the alloy channels weren't compared, SiGe among them. The channel's gap, which the barrier for electrons subtracts, is unchecked, as are the density, the permittivity and the bonds.", "properties": {}}, "caveats": ["By our own rule, a cell is partly crystallised if its cations' strongest Bragg peak is over half a perfect crystal's. Glassy ones have 0.15 to 0.4 of it, and some lie between.", "The hybrid's gaps of these glasses can miss those of real films by about 2 eV either way. Silica's is 9.9 eV against a measured 8.9 (Afanas'ev and Stesmans, 2000)."], "quench_ps": 13.8, "partly_crystallised": false, "density_g_cm3": 2.888, "optical_permittivity_zz": 3.261, "gap_ev": {"r2scan": 3.21, "hse06": 4.127, "dielectric_dependent_pbe0": 5.335, "dielectric_dependent_pbe0_with_vibrations": 5.106}, "cations": {"Ca": {"anions_around": 5.098, "median_bond_angstrom": 2.337}, "Mg": {"anions_around": 4.167, "median_bond_angstrom": 1.982}}, "largest_force_left_ev_angstrom": 0.05, "structure_from_learned_potential": {"lattice_angstrom": [[12.144, 0.0, 0.0], [0.0, 12.144, 0.0], [0.0, 0.0, 12.144]], "sites_fractional": [["O", 0.0666, 0.1751, 0.2124], ["O", 0.21, 0.3974, 0.1989], ["Ca", 0.2398, 0.0493, 0.9339], ["O", 0.6362, 0.8846, 0.1162], ["Ca", 0.38, 0.7198, 0.1907], ["Ca", 0.0293, 0.0445, 0.3481], ["Ca", 0.5547, 0.3761, 0.7563], ["Ca", 0.0504, 0.7942, 0.8097], ["O", 0.2987, 0.6062, 0.6229], ["Ca", 0.8991, 0.6702, 0.5296], ["O", 0.1507, 0.6347, 0.8633], ["Ca", 0.926, 0.2978, 0.9179], ["Ca", 0.8759, 0.8425, 0.3002], ["O", 0.5265, 0.3449, 0.2222], ["O", 0.7199, 0.5738, 0.4091], ["Ca", 0.98, 0.0513, 0.8457], ["Ca", 0.8254, 0.3931, 0.4679], ["O", 0.2063, 0.8478, 0.5078], ["O", 0.2436, 0.4047, 0.9491], ["Ca", 0.4415, 0.7296, 0.721], ["O", 0.5801, 0.0877, 0.268], ["Ca", 0.6849, 0.849, 0.5967], ["Mg", 0.6395, 0.7134, 0.4032], ["Ca", 0.7815, 0.0377, 0.4305], ["Mg", 0.6666, 0.7055, 0.7944], ["O", 0.3547, 0.2803, 0.4296], ["Ca", 0.1637, 0.268, 0.0786], ["Ca", 0.2234, 0.911, 0.1391], ["O", 0.5565, 0.7134, 0.2653], ["O", 0.5815, 0.8516, 0.7675], ["Mg", 0.6616, 0.7237, 0.1365], ["O", 0.9225, 0.4962, 0.58], ["O", 0.0211, 0.5581, 0.0854], ["Ca", 0.2143, 0.2797, 0.8141], ["O", 0.5919, 0.5631, 0.7663], ["O", 0.5452, 0.7341, 0.5382], ["O", 0.3918, 0.0395, 0.564], ["O", 0.1581, 0.1129, 0.468], ["O", 0.2721, 0.8202, 0.747], ["Ca", 0.2981, 0.99, 0.4216], ["Ca", 0.5636, 0.5216, 0.2714], ["Ca", 0.308, 0.2034, 0.5942], ["Ca", 0.8066, 0.5058, 0.7198], ["Ca", 0.5382, 0.8891, 0.954], ["O", 0.0996, 0.9263, 0.9729], ["O", 0.6797, 0.0365, 0.5827], ["Mg", 0.0176, 0.5727, 0.9184], ["O", 0.802, 0.2419, 0.0579], ["Ca", 0.1827, 0.2704, 0.3591], ["O", 0.4021, 0.6591, 0.8892], ["Ca", 0.2499, 0.9787, 0.672], ["Ca", 0.3923, 0.3635, 0.0843], ["Ca", 0.5301, 0.0344, 0.6825], ["O", 0.6665, 0.7072, 0.9598], ["O", 0.3153, 0.1196, 0.7839], ["O", 0.6873, 0.5354, 0.1284], ["O", 0.9309, 0.7195, 0.9269], ["Ca", 0.5342, 0.5643, 0.9652], ["Ca", 0.833, 0.574, 0.2609], ["O", 0.8962, 0.4739, 0.8784], ["Ca", 0.444, 0.0575, 0.1302], ["Ca", 0.3414, 0.4368, 0.5458], ["O", 0.0816, 0.1835, 0.9326], ["Ca", 0.5624, 0.9062, 0.294], ["O", 0.8688, 0.1873, 0.7801], ["O", 0.8594, 0.0462, 0.2476], ["O", 0.2751, 0.6524, 0.3255], ["Ca", 0.133, 0.7615, 0.3527], ["O", 0.6924, 0.3861, 0.6148], ["O", 0.766, 0.6894, 0.6653], ["O", 0.8677, 0.2026, 0.4821], ["Ca", 0.6113, 0.5535, 0.5673], ["Ca", 0.6554, 0.3513, 0.0898], ["O", 0.4668, 0.5199, 0.4404], ["O", 0.5726, 0.0793, 0.9912], ["Ca", 0.2146, 0.5463, 0.068], ["O", 0.3278, 0.178, 0.0479], ["O", 0.5308, 0.3682, 0.9521], ["O", 0.9411, 0.9256, 0.4587], ["Ca", 0.7101, 0.0575, 0.132], ["Ca", 0.0187, 0.1637, 0.5978], ["Ca", 0.5171, 0.2335, 0.361], ["Ca", 0.3833, 0.6862, 0.466], ["Ca", 0.2981, 0.5271, 0.8104], ["Ca", 0.893, 0.2419, 0.2323], ["Ca", 0.3282, 0.4756, 0.3113], ["O", 0.0605, 0.9867, 0.6945], ["O", 0.0601, 0.8973, 0.2297], ["O", 0.1358, 0.2964, 0.6503], ["Ca", 0.8195, 0.5867, 0.0093], ["Ca", 0.7247, 0.1368, 0.8978], ["O", 0.3712, 0.364, 0.7124], ["O", 0.3627, 0.9253, 0.0079], ["Ca", 0.0958, 0.4674, 0.593], ["O", 0.2135, 0.7342, 0.1046], ["O", 0.0418, 0.7377, 0.6304], ["Mg", 0.201, 0.732, 0.6315], ["Ca", 0.8, 0.8375, 0.9902], ["O", 0.1745, 0.4427, 0.4327], ["Ca", 0.27, 0.7746, 0.9273], ["Ca", 0.4599, 0.1935, 0.8959], ["O", 0.9752, 0.669, 0.3457], ["O", 0.8451, 0.0105, 0.9739], ["Mg", 0.0462, 0.8883, 0.5677], ["Ca", 0.9872, 0.0349, 0.0977], ["O", 0.4096, 0.5439, 0.1365], ["O", 0.9046, 0.4091, 0.2983], ["Ca", 0.0255, 0.7454, 0.0951], ["Ca", 0.7431, 0.2029, 0.6415], ["Ca", 0.066, 0.5004, 0.2856], ["O", 0.8284, 0.7351, 0.1478], ["O", 0.5961, 0.1888, 0.767], ["O", 0.7143, 0.8532, 0.4004], ["O", 0.3678, 0.9216, 0.2619]]}, "structure_after_r2scan": {"lattice_angstrom": [[12.121, 0.068, 0.014], [0.068, 12.183, -0.13], [0.014, -0.13, 12.08]], "sites_fractional": [["O", 0.0679, 0.1723, 0.2129], ["O", 0.2092, 0.3966, 0.2012], ["Ca", 0.242, 0.0498, 0.9315], ["O", 0.6327, 0.8852, 0.1174], ["Ca", 0.3776, 0.7188, 0.1921], ["Ca", 0.0257, 0.0475, 0.3508], ["Ca", 0.5542, 0.3755, 0.754], ["Ca", 0.05, 0.7918, 0.8118], ["O", 0.3049, 0.6108, 0.6236], ["Ca", 0.8997, 0.6682, 0.5292], ["O", 0.1509, 0.6322, 0.8589], ["Ca", 0.9265, 0.2976, 0.9167], ["Ca", 0.8761, 0.842, 0.3017], ["O", 0.5298, 0.3451, 0.2199], ["O", 0.7202, 0.5746, 0.406], ["Ca", 0.9828, 0.0508, 0.8478], ["Ca", 0.8272, 0.3903, 0.4674], ["O", 0.207, 0.8485, 0.5081], ["O", 0.2484, 0.4064, 0.9507], ["Ca", 0.4394, 0.7297, 0.7206], ["O", 0.5779, 0.0875, 0.2695], ["Ca", 0.6838, 0.8493, 0.598], ["Mg", 0.6392, 0.7145, 0.4025], ["Ca", 0.7798, 0.0367, 0.4316], ["Mg", 0.6641, 0.7054, 0.7929], ["O", 0.3545, 0.2821, 0.4281], ["Ca", 0.1637, 0.2658, 0.0817], ["Ca", 0.2198, 0.9122, 0.1378], ["O", 0.5545, 0.7142, 0.2655], ["O", 0.5812, 0.8512, 0.7676], ["Mg", 0.6611, 0.7247, 0.1369], ["O", 0.922, 0.4959, 0.579], ["O", 0.0204, 0.5569, 0.0853], ["Ca", 0.2158, 0.2801, 0.8168], ["O", 0.5917, 0.5625, 0.7644], ["O", 0.5446, 0.7346, 0.5379], ["O", 0.393, 0.0406, 0.5616], ["O", 0.1587, 0.1146, 0.4692], ["O", 0.2704, 0.8229, 0.7484], ["Ca", 0.2968, 0.9903, 0.4207], ["Ca", 0.564, 0.5227, 0.2695], ["Ca", 0.3067, 0.205, 0.5932], ["Ca", 0.8048, 0.5062, 0.7188], ["Ca", 0.5366, 0.8869, 0.953], ["O", 0.101, 0.9279, 0.9708], ["O", 0.6822, 0.035, 0.5873], ["Mg", 0.0196, 0.5705, 0.9176], ["O", 0.8026, 0.2399, 0.0568], ["Ca", 0.1809, 0.2706, 0.3611], ["O", 0.4037, 0.6622, 0.8907], ["Ca", 0.2509, 0.9788, 0.6695], ["Ca", 0.3931, 0.3639, 0.0822], ["Ca", 0.5287, 0.037, 0.6839], ["O", 0.6669, 0.7073, 0.9584], ["O", 0.3195, 0.1204, 0.7828], ["O", 0.6875, 0.5368, 0.1255], ["O", 0.9319, 0.7181, 0.9282], ["Ca", 0.5355, 0.5647, 0.9645], ["Ca", 0.8351, 0.5722, 0.2584], ["O", 0.8976, 0.4727, 0.8756], ["Ca", 0.4433, 0.0551, 0.1281], ["Ca", 0.3419, 0.44, 0.5454], ["O", 0.084, 0.1861, 0.931], ["Ca", 0.5597, 0.9073, 0.295], ["O", 0.8705, 0.1852, 0.7791], ["O", 0.8571, 0.047, 0.248], ["O", 0.2711, 0.648, 0.3249], ["Ca", 0.1329, 0.7643, 0.3512], ["O", 0.6936, 0.3856, 0.612], ["O", 0.7652, 0.6889, 0.6645], ["O", 0.8692, 0.2014, 0.4803], ["Ca", 0.6113, 0.5536, 0.5644], ["Ca", 0.6575, 0.3532, 0.0862], ["O", 0.4677, 0.52, 0.4388], ["O", 0.5727, 0.0769, 0.9886], ["Ca", 0.2139, 0.545, 0.0732], ["O", 0.3293, 0.1786, 0.0479], ["O", 0.532, 0.3696, 0.9499], ["O", 0.9406, 0.9288, 0.4601], ["Ca", 0.7077, 0.057, 0.1328], ["Ca", 0.0174, 0.1628, 0.6026], ["Ca", 0.5174, 0.2367, 0.3589], ["Ca", 0.3831, 0.6868, 0.4646], ["Ca", 0.3014, 0.5274, 0.8118], ["Ca", 0.8929, 0.2406, 0.2319], ["Ca", 0.3295, 0.4729, 0.3119], ["O", 0.0629, 0.991, 0.6936], ["O", 0.0569, 0.897, 0.2296], ["O", 0.1334, 0.2956, 0.655], ["Ca", 0.8194, 0.5882, 0.0067], ["Ca", 0.7263, 0.1331, 0.8967], ["O", 0.3704, 0.3651, 0.7101], ["O", 0.3609, 0.9256, 0.0077], ["Ca", 0.0936, 0.4647, 0.6011], ["O", 0.2119, 0.7345, 0.1053], ["O", 0.0413, 0.7396, 0.6296], ["Mg", 0.2014, 0.7332, 0.6311], ["Ca", 0.7991, 0.8361, 0.9903], ["O", 0.1732, 0.4421, 0.4391], ["Ca", 0.268, 0.7756, 0.9281], ["Ca", 0.4619, 0.1942, 0.8963], ["O", 0.9755, 0.6708, 0.3439], ["O", 0.8446, 0.0073, 0.9731], ["Mg", 0.0454, 0.8889, 0.5686], ["Ca", 0.9849, 0.0315, 0.0997], ["O", 0.4092, 0.5424, 0.1378], ["O", 0.9086, 0.4083, 0.2992], ["Ca", 0.0232, 0.7419, 0.0993], ["Ca", 0.7436, 0.203, 0.6421], ["Ca", 0.0686, 0.5016, 0.2932], ["O", 0.8272, 0.7348, 0.1484], ["O", 0.598, 0.1916, 0.7667], ["O", 0.7135, 0.8532, 0.4006], ["O", 0.3653, 0.9189, 0.2609]]}, "run_times": ["r²SCAN and HSE06 on the channel's crystal in our DFT code (8 atoms): 91 s on 16 vCPUs (AMD EPYC).", "melt and quench of the insulator on the channel with PET-MAD, 10 runs (258 atoms): 601 to 1,507 s each on 16 vCPUs (AMD EPYC, Intel Xeon).", "r²SCAN relaxation of the stack in our DFT code, 10 runs (258 atoms): 373 to 767 s each on 16 vCPUs (AMD EPYC, Intel Xeon).", "melt, quench and vibrations of the glass with PET-MAD, on its energy's gradient, 6 runs (114 atoms): 2,410 to 3,316 s each on 4 vCPUs (AMD EPYC).", "r²SCAN relaxation of the glass in our DFT code, 6 runs (114 atoms): 103 to 361 s each on 16 vCPUs (AMD EPYC, Intel Xeon).", "levels of the glass in our DFT code, once with HSE06 and twice with dielectric-dependent PBE0, 6 runs (114 atoms): 290 to 635 s each on 16 vCPUs (AMD EPYC, Intel Xeon)."]}